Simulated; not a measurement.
{"property": "core-level binding energies and their shifts (XPS)", "surface": "bare NiAl(110)", "species": "NbCl5 (niobium pentachloride), adsorbed whole. Its Nb is bonded to 1 Ni of the surface; 4 of its Cl are each bonded to 1 Al of the surface.", "structure_from": "r²SCAN+rVV10 in our DFT code relaxed it, after a search with a learned potential. It's the lowest structure found in which the adsorbate stays whole, and its reactions, which may lead lower, weren't searched for. In that functional it lies at -2.26 eV from the clean slab and the free adsorbate.", "series": ["Core levels after adsorption of the compounds MCl5 on bare NiAl(110), changing the central atom M", "Core levels after adsorption of NbCl5 on bare silicides and aluminides, changing the compound"], "slab": "The slab was cut from the bulk crystal, with 4 atomic layers. The lowest 2 are held at the bulk's places. Here its cell has 32 Ni, 32 Al, Nb and 5 Cl in all, on 0.92 nm², which makes 1.08 of the added species per nm².", "definition": "A binding energy is the energy that takes one electron out of that atom's core shell, with the other electrons relaxed and the nuclei held, as in the main line of an X-ray photoelectron spectrum (XPS). It counts from the Fermi level. For a shift from a gas, the clean face's work function is added. A shift is this line less the other, so that a positive one is a higher binding energy. Its initial-state part is the change in the depth of the shell's Kohn–Sham level without a hole, and its final-state part is the rest, which is negative where the hole is better screened. Satellites, multiplets and vibrations are left out.", "method": "Plane-wave PAW DFT in VASP 6.6.1, in r²SCAN, RPBE and PBEsol, all on that one structure, with a cutoff of 450 eV, real-space projectors, Gaussian smearing of 0.15 eV, a Γ-centred 3×3 mesh, and the Coulomb kernel cut off across the vacuum. The PAW files are Ni, Al_GW, Nb_sv and Cl_GW. Each energy is the difference of two self-consistent total energies, with and without the hole (ΔSCF). The hole is spherical and has no spin, and the rest of the core is frozen. The runs are spin-polarised, with a free moment. The electron goes to the Fermi level. Our own classical correction, for a charge and its mirror image with the calculated dipole, takes out the repulsion of the hole's periodic images. Charges are Bader's, from critic2, and count the hole's own. They're only a rough guide to a shift, since a hole makes its atom's basin swell, and the border between two atoms of one element moves easily. So a species' gain of Bader electrons overstates what the hole draws from the slab, most of all where its atom is bonded to the surface. A bond here is a distance within about 0.4 Å of the sum of two covalent radii.", "scale": "The calculation gives only differences, so each functional is made to match one measured line of each element, which no shift depends on: Nb 3d5/2 at 202.3 eV from the Fermi level in niobium (as given by the X-Ray Data Booklet); Cl 2p3/2 at 207.39 eV in HCl gas (as given by Beach, 1985); Ni 2p3/2 at 852.8 eV from the Fermi level in NiAl (as given by Hsu et al., 1988); Al 2p3/2 at 72.7 eV from the Fermi level in aluminium (as given by Preobrajenski et al., 2021).", "known_errors": "Our lab check was on faces of metals, clean and with atoms or small molecules. r²SCAN missed 19 measured shifts of the substrate's own top atoms by 0.07 eV on average, or 20% of their mean size (RPBE by 0.06 eV and PBEsol by 0.06 eV), and by 0.1 at most, and had the right sign in 15 of the 15 of 0.2 eV or more. It missed 34 binding energies by 0.20 eV on average, or 0.05% (RPBE by 0.26 eV and PBEsol by 0.27 eV), and by 0.7 at most. In a change of those from one species or surface to another it missed by 0.29 eV, or 23% of the changes' mean size. That met our own marks. It had no case like this one, with such a species on this sort of substrate, so these values' errors may be larger. A transition metal's own line in a compound is less sure: r²SCAN missed 6 measured shifts of Ti, Cr, Fe and Co between gases by 0.45 eV on average, or 18% (HSE06 by 0.30 eV). The scale of Nb and Al is set in a metallic crystal, and carries over to other materials less well. On such scales r²SCAN's binding energies of gases were off from measurements by -0.1 to +0.1 eV for Sn, -1.2 to -0.3 eV for Ti, -1.1 to -0.3 eV for Cr, +0.3 to +0.4 eV for Fe and +0.2 to +0.9 eV for Co (at most 0.3%), and no other element was tested. A distance between such a line and another element's has that error too, and shifts between like compounds should be surer. On the molecules by which we chose the PAW files, r²SCAN's shifts differed on average from those of all-electron PySCF, whose whole core relaxes, by 0.12 eV for Nb (5%; 2 molecules; 0.08 eV in the final-state part alone), 0.09 eV for Cl (3%; 7 molecules; 0.03 eV in the final-state part alone), 0.08 eV for Ni (8%; 3 molecules; 0.23 eV in the final-state part alone) and 0.15 eV for Al (6%; 6 molecules; 0.09 eV in the final-state part alone). In tests on Al, Cu or Ru, a line moved by 0.02 eV on average and 0.07 at most with the holes twice as far apart, at the same coverage (6 holes, in PBEsol); by 0.01 eV on average and 0.02 at most with a finer k-mesh (6 holes, in PBEsol); by 0.04 eV on average and 0.14 at most with a cutoff of 600 eV and exact projectors (6 holes, in r²SCAN). At the top of a tall species the holes' distance moved one by 0.11 eV. No thicker slab of a metal was tested. No shift of a surface species from a free molecule was checked against measurements, and such a one also has the error of the face's vacuum level. The lines are for this coverage, and include the field of the species in the other cells. In three PBEsol tests outside metals, a quarter of the coverage moved a line by 0.14 to 0.37 eV, or 14 to 27% of the species' change to the vacuum level. A line also depends on its structure: bonds 0.02 Å shorter moved one molecule's Hf 4f by 0.22 eV.", "substrate": {"about": "Its own lines are of a hole in a supercell of 128 atoms of the bulk crystal, at the slab's calculated lattice. The scales' crystals have lattices of their own, so even a pure metal's line can differ a little from the one that sets its scale.", "binding_energy_eV": {"Ni 2p3/2": {"r²SCAN": 852.87, "RPBE": 852.87, "PBEsol": 852.87}, "Al 2p3/2": {"r²SCAN": 72.42, "RPBE": 72.48, "PBEsol": 72.46}}, "clean_face's_work_function_eV": {"r²SCAN": 4.83, "RPBE": 4.62, "PBEsol": 4.81}, "work_function_with_the_species_in_r²SCAN_eV": 5.7}, "lines": [{"line": "Nb 3d5/2", "atom": "Nb1", "which_is": "Nb in NbCl5, bonded to 5 Cl, and to Ni of the surface", "atoms_like_it_with_itself": 1, "bond_lengths_ang": {"Cl": [2.34, 2.53, 2.53, 2.53, 2.53], "surface Ni": [2.47]}, "height_over_the_clean_face's_outermost_heavy_atom_ang": 2.3, "doubt": "The atom has a moment, so its measured line is split by the hole's spin, and this is only about the mean of those parts.", "binding_energy_eV": {"r²SCAN": 204.0, "RPBE": 204.04, "PBEsol": 204.11}, "shifts": [{"from": "free NbCl5's Nb bonded to 5 Cl", "eV": {"r²SCAN": -5.89, "RPBE": -5.52, "PBEsol": -5.22}, "initial-state_part_in_r²SCAN_eV": -2.31, "final-state_part_in_r²SCAN_eV": -3.58}], "in_r²SCAN": {"bader_charge_without_and_with_the_hole_e": [1.87, 1.47], "species'_gain_of_bader_electrons_with_the_hole": 1.26, "moment_without_and_with_the_hole_muB": [0.86, 1.84], "correction_for_the_hole's_images_already_included_eV": -0.01}}, {"line": "Cl 2p3/2", "atom": "Cl2", "which_is": "Cl in NbCl5, bonded to Nb, and to Al of the surface", "atoms_like_it_with_itself": 4, "bond_lengths_ang": {"Nb": [2.53], "surface Al": [2.32]}, "height_over_the_clean_face's_outermost_heavy_atom_ang": 2.5, "binding_energy_eV": {"r²SCAN": 198.46, "RPBE": 198.53, "PBEsol": 198.62}, "shifts": [{"from": "free NbCl5's Cl bonded to Nb (the mean of 5 such atoms, at 205.83 eV in r²SCAN, which lie from 205.43 to 206.10)", "eV": {"r²SCAN": -2.54, "RPBE": -2.57, "PBEsol": -2.4}, "initial-state_part_in_r²SCAN_eV": -0.4, "final-state_part_in_r²SCAN_eV": -2.14}], "in_r²SCAN": {"bader_charge_without_and_with_the_hole_e": [-0.74, -0.1], "species'_gain_of_bader_electrons_with_the_hole": 0.59, "correction_for_the_hole's_images_already_included_eV": -0.01}}, {"line": "Cl 2p3/2", "atom": "Cl3", "which_is": "Cl in NbCl5, bonded to Nb", "atoms_like_it_with_itself": 1, "bond_lengths_ang": {"Nb": [2.34]}, "height_over_the_clean_face's_outermost_heavy_atom_ang": 4.6, "doubt": "The hole draws much of an electron from the slab, although it lies over 4 Å above the surface. That state may be weak in a spectrum, whose main line would then lie higher.", "binding_energy_eV": {"r²SCAN": 197.42, "RPBE": 197.55, "PBEsol": 197.64}, "shifts": [{"from": "free NbCl5's Cl bonded to Nb (the mean of 5 such atoms, at 205.83 eV in r²SCAN, which lie from 205.43 to 206.10)", "eV": {"r²SCAN": -3.59, "RPBE": -3.56, "PBEsol": -3.39}, "initial-state_part_in_r²SCAN_eV": -1.43, "final-state_part_in_r²SCAN_eV": -2.16}], "in_r²SCAN": {"bader_charge_without_and_with_the_hole_e": [-0.52, 0.02], "species'_gain_of_bader_electrons_with_the_hole": 0.9, "correction_for_the_hole's_images_already_included_eV": -0.11}}, {"line": "Ni 2p3/2", "atom": "Ni4", "which_is": "surface Ni bonded to 6 Al and 4 Ni, and to Nb of the species", "atoms_like_it_with_itself": 1, "bond_lengths_ang": {"Al": [2.41, 2.41, 2.51, 2.51, 2.51, 2.51], "Ni": [2.76, 2.76, 2.91, 2.91], "species Nb": [2.47]}, "height_over_the_clean_face's_outermost_heavy_atom_ang": -0.2, "binding_energy_eV": {"r²SCAN": 853.26, "RPBE": 853.19, "PBEsol": 853.18}, "shifts": [{"from": "the substrate's own line", "eV": {"r²SCAN": 0.39, "RPBE": 0.32, "PBEsol": 0.31}, "initial-state_part_in_r²SCAN_eV": 0.46, "final-state_part_in_r²SCAN_eV": -0.07}], "in_r²SCAN": {"bader_charge_without_and_with_the_hole_e": [-2.14, -1.44], "correction_for_the_hole's_images_already_included_eV": 0.0}}, {"line": "Al 2p3/2", "atom": "Al5", "which_is": "surface Al bonded to 6 Ni and 2 Al, and to Cl of the species", "atoms_like_it_with_itself": 4, "bond_lengths_ang": {"Ni": [2.49, 2.49, 2.51, 2.54, 2.63, 2.64], "Al": [2.87, 2.9], "species Cl": [2.32]}, "height_over_the_clean_face's_outermost_heavy_atom_ang": 0.1, "binding_energy_eV": {"r²SCAN": 72.81, "RPBE": 72.86, "PBEsol": 72.85}, "shifts": [{"from": "the substrate's own line", "eV": {"r²SCAN": 0.38, "RPBE": 0.38, "PBEsol": 0.4}, "initial-state_part_in_r²SCAN_eV": 0.49, "final-state_part_in_r²SCAN_eV": -0.11}], "in_r²SCAN": {"bader_charge_without_and_with_the_hole_e": [1.78, 0.33], "correction_for_the_hole's_images_already_included_eV": 0.0}}], "agreement_of_the_functionals": {"shifts_whose_sign_they_agree_on": 5, "shifts_whose_sign_they_disagree_on": 0, "their_mean_span": "0.23 eV, or 9% of the shifts' mean size"}, "clean_face's_top_atoms'_binding_energies_in_r²SCAN_eV": ["Al bonded to 6 Ni and 4 Al, 0.0 Å deep: 72.25", "Ni bonded to 6 Al and 4 Ni, 0.2 Å deep: 852.50", "Al bonded to 8 Ni and 6 Al, 2.1 Å deep: 72.27", "Ni bonded to 8 Al and 6 Ni, 2.1 Å deep: 852.83"], "structure": {"about": "In Å, with z along the outward normal. The atoms with lines are numbered, and the rest of the species and the slab's nearest atoms follow.", "cell_ang": [[11.43, 0.0, 0.0], [-5.715, 8.082, 0.0], [0.0, 0.0, 21.0]], "atoms": ["Nb1 0.00 0.00 0.00", "Cl2 1.70 1.87 0.16", "Cl3 0.00 0.00 2.34", "Ni4 0.00 0.00 -2.47", "Al5 -1.43 2.03 -2.14", "Cl -1.70 -1.87 0.16", "Cl 1.75 -1.82 0.15", "Cl -1.75 1.82 0.15", "Al -1.43 -2.03 -2.14", "Al 1.43 -2.03 -2.14", "Al 1.43 2.03 -2.14", "Al -1.44 0.00 -4.40", "Al 1.44 0.00 -4.40", "Ni -2.86 4.04 -2.54", "Ni 0.00 4.03 -2.54", "Ni -2.91 0.00 -2.53", "Ni -2.83 2.02 -4.37", "Ni 0.00 2.01 -4.36", "Ni 0.00 -2.01 -4.36", "Al -4.33 2.03 -2.32", "Ni 2.91 0.00 -2.53", "Al -1.42 4.04 -4.41", "Al -1.39 6.05 -2.32"]}, "run_times": ["the ground state of a slab in VASP, in PBEsol and then RPBE and then r²SCAN (70 atoms): 6,102 s on 16 vCPUs (Intel Xeon).", "a core hole of a slab in VASP, in PBEsol and then RPBE and then r²SCAN, 5 runs (70 atoms): 2,495 to 5,005 s each on 16 vCPUs (AMD EPYC, Intel Xeon)."]}